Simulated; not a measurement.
{"formula": "Li3Pm2SmS6", "space_group": "C2/m", "property": "band gap", "method": {"name": "HSE06, without phonons or spin–orbit coupling", "program": "our DFT code", "known_error": "In our tests on six semiconductors with 4f electrons in the core, HSE06's gap was narrower than the measured one, mostly an edge of absorption, by 0.35 eV on average and by up to 0.6."}, "notes": ["Real 4f levels can lie within the gap, and absorb light below it.", "Coordinates of k are in the reciprocal axes of the conventional cell.", "The remaining notes are on the crystal's structure and ground state.", "Pm and Sm are calculated as trivalent, with their 4f electrons held in the core, so those moments and levels are left out. Their PAW files are pslibrary's, regenerated with an added f projector that was set by agreement with VASP.", "Sm's empty 4f level may really lie below the conduction band, and narrow the gap."], "values": {"band_gap_eV": 2.66, "gap_type": "indirect", "valence_top_at": "Γ", "conduction_bottom_at": "zone-boundary point k = (0.5, 0.5, −0.5)", "least_direct_gap_eV": 3.14, "least_direct_gap_at": "zone-boundary point k = (0.5, 0.5, −0.5)"}, "structure": {"cell": {"a": 6.958, "b": 12.053, "c": 6.629, "beta": 110.47}, "sites": [["Li", "2a", 0, 0, 0], ["Li", "4g", 0, 0.3347, 0], ["Pm", "4h", 0, 0.1667, 0.5], ["Sm", "2d", 0, 0.5, 0.5], ["S", "4i", 0.2531, 0, 0.7542], ["S", "8j", 0.2494, 0.1658, 0.2455]], "relaxed_in": "r²SCAN", "starting_structure": "a calculated one from the Alexandria database"}, "ground_state": {"method": "r²SCAN", "program": "our DFT code", "energy_above_hull_meV_per_atom": 3, "band_gap_eV": 2.15, "magnetic_order_without_4f_moments": "none"}, "run_times": {"this_property": ["Our DFT code, HSE06 single point with band energies (12 atoms, 36 k-points, bands at 3 k-points): 2.3 min on 16 vCPUs (Intel Xeon)."]}}